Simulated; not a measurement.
{"subject": "GaAlAs₂ with Cd on 12.5% of the Al sites (1.4×10²¹ cm⁻³)", "series": ["Dopants on 12.5% of the Al sites of GaAlAs₂ (1.4×10²¹ cm⁻³)", "Cd on Al in GaAlAs₂"], "host": {"name": "GaAlAs₂", "space_group": "P-4m2", "conventional_vectors_ang": {"a": [0.0, -4.014, 0.0], "b": [4.014, 0.0, 0.0], "c": [0.0, 0.0, 5.669]}, "about": "Its lattice was relaxed beforehand in our DFT code, with r²SCAN. It's an ordered model of an alloy whose real crystals are usually disordered.", "conduction_edge_at": "R", "valence_edge_at": "Γ"}, "cell": {"about": "One neutral dopant in a periodic cell with the undoped lattice, so the dopants form an ordered array, all of them substitutional, with no pairs, clusters or compensating defects. It doesn't show whether so much can be dissolved, or how much of it would be active in a real sample. In particular, one neutral dopant can't form a negative DX centre by taking another's electron.", "formula": "Ga8Al7As16Cd", "nearest_dopants_apart_ang": 9.8, "vectors_ang": [[0.0, 8.028, 5.669], [8.028, 0.0, -5.669], [-8.028, 0.0, -5.669]]}, "structure": {"method": "r²SCAN in VASP 6.6.1 (our patched build), on a k-mesh of 3×3×3, through Γ, with our own optimiser. PBEsol first relaxed 6 starts with no symmetry in a cell of 64 atoms: the dopant on its site, with its neighbours moved out or in, with a bond broken in either of two ways, and shaken. r²SCAN then relaxed the lowest few there, each with the symmetry that it nearly had, and the best once more with no symmetry and a bond stretched. The lowest, and up to three others that might be lower at this concentration, were then relaxed in this cell. A form with less symmetry is taken only if it's lower by about 0.03 eV. In r²SCAN, a dopant whose valence differs from the replaced atom's began with a moment, and unless one is given lost it, or was lower without it. A hybrid's own relaxation, which wasn't run, might trap a carrier that this leaves free.", "site": "Al site, beside 4 As", "point_group": "-42m", "keeps_the_site's_symmetry": true, "dopant's_move_ang": 0.0, "bonds_ang": ["As 2.580", "As 2.580", "As 2.580", "As 2.580"], "the_replaced_atom's_bonds_ang": ["As 2.454", "As 2.454", "As 2.454", "As 2.454"], "atoms_near_the_dopant_ang": ["Cd 0.000 0.000 0.000", "As -2.108 0.000 -1.486", "As 0.000 -2.108 1.486", "As 2.108 0.000 -1.486", "As 0.000 2.108 1.487", "Ga -2.031 -2.005 -2.851", "Ga 2.031 -2.005 -2.851", "Ga -2.005 -2.031 2.851", "Ga 2.005 -2.031 2.851", "Ga 2.005 2.031 2.851", "Ga -2.031 2.005 -2.851", "Ga 2.031 2.005 -2.851", "Ga -2.005 2.031 2.851", "Al 4.035 0.000 -0.016", "Al -4.035 0.000 -0.016", "Al 0.000 4.035 0.016", "Al 0.000 -4.035 0.016"]}, "lattice_strain": {"method": "r²SCAN in VASP 6.6.1 (our patched build): the doped cell's stress, less the undoped cell's and corrected for the plane waves' cutoff and the forces left on its atoms, over the host's stiffness. This is the strain that would free the cell, to first order, averaged over the dopant's orientations. It includes the free carriers' own effect. The bands below are at the undoped lattice, and the gap's further change is the undoped host's under this strain, in r²SCAN.", "known_error": "Against measured lattices, for 17 dopants in Si, Ge, diamond, GaAs, GaSb and two oxides, the median error in the strain over the dopants' density was 0.25 Å³, or 9%, with every sign right, which passed our check. In those oxides, Nb's in SrTiO₃ was 1% too large, and Sn's in In₂O₃ 37% too small. It has no layered host.", "mean_linear_strain_percent": 0.41, "by_axis_percent": {"across c": 0.372, "along c": 0.485}, "linear_strain_over_the_dopants'_density_ang3": 2.99, "gap's_further_change_eV": -0.042}, "bands": {"method": "Each method is a self-consistent run in VASP 6.6.1 (our patched build) on the structure above, with a Gaussian smearing of 0.08 eV and no spin–orbit coupling. Our own script unfolds its orbitals by projecting them on the host's Bloch states. A doped cell's band edge is where most of the weight of the host's edge state has gone, so the dopant's own states may lie in the gap beyond it. Where the dopant splits degenerate states, an edge or valley is the mean of those that fold onto one k-point of the cell. Changes are from the same cell with no dopant, and an edge's own shift is against the mean potential at the cores of the host's atoms beyond the dopant's neighbours. A share on an atom is that of the weight within all the atoms' spheres. Carriers count as free where over half of their orbital (or 35%, if that gives a whole number of them) lies on the host's few states nearest the edge, or nearly all on its nearest dozen, and the edge itself holds some. Two filled orbitals that share one such state evenly count as one. The plane waves reach 430 eV, with the PAW files Al_GW, As_GW, Cd_GW and Ga_d_GW. The undoped host's Fermi surface for that many carriers comes from fine k-meshes of its primitive cell, in the same method, at 0 K, and gives the rigid bands' values. The unfolded band's shift and slope at 4 pairs of k-points then give the values with the dopant, and those with the same carriers in a uniform background in its place. Those points lie away from the array's Bragg planes, on HSE06's surface for the nearest of 0.5, 1, 2 or 3 carriers in the cell. An ordered array also slows an orbital just by mixing in the host's states that it folds nearby, as a random alloy wouldn't. So the slope is divided by that which the same mixture of up to 14 of the nearest would have in the rigid bands. The Fermi level and the edges keep the array's repulsion between those states, except among nearly level ones, whose mean is taken. The optical mass is ne²/ε₀ωp², with ωp unscreened, so a measured plasma edge lies lower by about √ε∞. It has no enhancement by phonons. None of these functionals has the carriers' dynamical screening, which narrows a real doped crystal's gap, and only the hybrid has part of their exchange. The absorption edge is the lowest vertical transition that the carriers don't block, whether or not it's allowed, with no excitons or band tails. The band that holds no carriers is taken to shift as its edge does. The array folds host states near the valence edge onto each other, and the dopant's self-consistent potential mixes them. The scattering potential is the root-mean-square matrix element between those that first become nearly level, about 0.23 eV from the edge and 0.78 Å⁻¹ apart, times the cell's volume. Where a second band is nearly level at the same wavevector, the mean includes the element with it too, which may be zero by symmetry. In the Born approximation the rate of scattering between them goes as its square. It isn't a mobility, and says nothing of scattering between other states. It's left out where the dopant mixes them strongly with further levels.", "known_error": "The masses missed our check against measured plasma energies: for 10 pairs of host and dopant, HSE06's median error was 32%, and the meta-GGAs' 19 to 34%. In HSE06, Mo in In₂O₃ got no mass, and counts as a miss. P in Ge was within 1%, Sn in In₂O₃ about 10% too light, C in GaAs 45% too heavy, and Nb in SrTiO₃ 65% too light. Two labs' masses for Al in ZnO themselves differ by a factor of 1.8. The rise of the absorption edge, or of the Fermi level over the valence edge, missed our check: for 10 donors in oxides and GaN, HSE06's was always above the measured one, by a median of 0.24 eV, or 82%, and the meta-GGAs' by 0.23 to 0.29 eV. It had the right order in 39 of the 41 pairs of one lab's samples that differ by over 0.05 eV. The gap's narrowing by carriers missed our check: for Si in β-Ga₂O₃ and Zn in GaAs, HSE06 gave only about 12% of that inferred from measurements, and the meta-GGAs about 5%. In our tests on F in ZnO and Al in Si, a cutoff of 620 eV with finer grids moved the meta-GGAs' change of gap, Fermi level and mass by at most 1%. For Al in 54 atoms of Si, a finer k-mesh moved HSE06's by 3%, 1% and under 1%. The array's shape matters. For 147 dopants in two shapes of cell, scaled to one concentration, r²SCAN's change of gap differed by a median of 0.012 eV (28% of it), and for one in ten by over 0.04 eV, or more than its own size. Between two shapes of cell, for 120 donors and acceptors in r²SCAN, the dopant's effect on the Fermi level differed by a median of 0.006 eV (2% of its depth), and for one in ten by over 0.04 eV (9%). Its effect on the mass differed by under 4% of the mass for nine in ten.", "HSE06, a screened hybrid": {"k_mesh": "2×2×2, shifted off Γ", "spin": "It was run without spin.", "outcome": "Each dopant gives 1 free hole to the host's valence band, or 1.4×10²¹ cm⁻³.", "undoped_gap_eV": 1.824, "gap_change_eV": -0.136, "conduction_edge": {"shift_eV": 0.061, "weight_kept_percent": 97, "on_the_dopant_percent": 0.5}, "valence_edge": {"shift_eV": 0.196, "weight_kept_percent": 88, "on_the_dopant_percent": 4.7, "split_between": [{"shift_eV": -0.768, "weight_percent": 9}, {"shift_eV": 0.196, "weight_percent": 88}]}, "next_valleys": [{"band": "conduction", "at": "Γ", "from_the_edge_when_undoped_eV": 0.049, "change_eV": -0.031}, {"band": "conduction", "at": "0.94 of the way from Γ to M", "from_the_edge_when_undoped_eV": 0.254, "change_eV": 0.054}], "free_holes": {"with_the_dopant": {"fermi_level_below_the_valence_edge_eV": 0.245, "fermi_level_below_the_conduction_edge_eV": 1.933, "optical_mass_in_electron_masses": 0.505, "unscreened_plasma_energy_eV": 1.93}, "undoped_in_a_uniform_background": {"gap_change_eV": -0.009, "fermi_level_below_the_valence_edge_eV": 0.297, "absorption_edge's_rise_eV": 0.36, "optical_mass_in_electron_masses": 0.491, "unscreened_plasma_energy_eV": 1.96}, "undoped_with_rigid_bands": {"fermi_level_below_the_valence_edge_eV": 0.292, "absorption_edge's_rise_eV": 0.373, "optical_mass_in_electron_masses": 0.491, "optical_mass_by_axis": {"across c": 0.491, "along c": 0.49}, "unscreened_plasma_energy_eV": 1.96, "states_at_the_fermi_level_per_eV_cm3": 7.4e+21}}, "band_at_the_fermi_surface": {"slope_over_the_undoped_band's": 0.97, "at_each_pair_of_k_points": [0.93, 0.97, 1.0, 0.96], "with_only_the_seven_nearest_put_down_to_the_array": 0.95, "with_the_array's_own_slowing": 0.87, "weight_kept_percent": 69, "on_the_dopant_percent": 6.3, "mostly_in_its_shell": "p", "on_the_replaced_atom_when_undoped_percent": 1.1}, "scattering_potential_for_holes_eV_ang3": 110.0, "notes": ["The mass with the dopant is rough, and may change much with the cell, since the band keeps only 69% of its weight at the sampled k-points.", "It's given no absorption edge with the dopant, since the conduction band wasn't followed at that transition's k-point."]}, "r²SCAN, a meta-GGA": {"k_mesh": "6×6×6, shifted off Γ", "spin": "It was started with a moment, and lost it.", "outcome": "Each dopant gives 1 free hole to the host's valence band, or 1.4×10²¹ cm⁻³.", "undoped_gap_eV": 1.448, "gap_change_eV": -0.121, "conduction_edge": {"shift_eV": 0.072, "weight_kept_percent": 97, "on_the_dopant_percent": 0.5}, "valence_edge": {"shift_eV": 0.193, "weight_kept_percent": 87, "on_the_dopant_percent": 5.2, "split_between": [{"shift_eV": -0.707, "weight_percent": 10}, {"shift_eV": 0.193, "weight_percent": 87}]}, "next_valleys": [{"band": "conduction", "at": "Γ", "from_the_edge_when_undoped_eV": 0.074, "change_eV": -0.03}, {"band": "conduction", "at": "0.94 of the way from Γ to M", "from_the_edge_when_undoped_eV": 0.303, "change_eV": 0.054}], "free_holes": {"with_the_dopant": {"fermi_level_below_the_valence_edge_eV": 0.236, "fermi_level_below_the_conduction_edge_eV": 1.563, "optical_mass_in_electron_masses": 0.53, "unscreened_plasma_energy_eV": 1.89}, "undoped_in_a_uniform_background": {"gap_change_eV": 0.026, "fermi_level_below_the_valence_edge_eV": 0.285, "absorption_edge's_rise_eV": 0.4, "optical_mass_in_electron_masses": 0.511, "unscreened_plasma_energy_eV": 1.92}, "undoped_with_rigid_bands": {"fermi_level_below_the_valence_edge_eV": 0.287, "absorption_edge's_rise_eV": 0.383, "optical_mass_in_electron_masses": 0.506, "optical_mass_by_axis": {"across c": 0.506, "along c": 0.507}, "unscreened_plasma_energy_eV": 1.93, "states_at_the_fermi_level_per_eV_cm3": 7.6e+21}, "rigid_bands'_change_with_spin_orbit_coupling": {"fermi_level's_depth_eV": 0.094, "optical_mass_percent": 19}}, "band_at_the_fermi_surface": {"slope_over_the_undoped_band's": 0.95, "at_each_pair_of_k_points": [0.91, 0.96, 0.98, 0.95], "with_only_the_seven_nearest_put_down_to_the_array": 0.94, "with_the_array's_own_slowing": 0.85, "weight_kept_percent": 67, "on_the_dopant_percent": 6.8, "mostly_in_its_shell": "p", "on_the_replaced_atom_when_undoped_percent": 1.1}, "scattering_potential_for_holes_eV_ang3": 110.0, "notes": ["The mass with the dopant is rough, and may change much with the cell, since the band keeps only 67% of its weight at the sampled k-points.", "It's given no absorption edge with the dopant, since the conduction band wasn't followed at that transition's k-point."]}, "TASK, a meta-GGA made for band gaps": {"k_mesh": "6×6×6, shifted off Γ", "spin": "It was started with a moment, and lost it.", "outcome": "Each dopant gives 1 free hole to the host's valence band, or 1.4×10²¹ cm⁻³.", "undoped_gap_eV": 1.993, "gap_change_eV": -0.134, "conduction_edge": {"shift_eV": 0.082, "weight_kept_percent": 97, "on_the_dopant_percent": 0.5}, "valence_edge": {"shift_eV": 0.216, "weight_kept_percent": 86, "on_the_dopant_percent": 5.4, "split_between": [{"shift_eV": -0.734, "weight_percent": 10}, {"shift_eV": 0.216, "weight_percent": 86}]}, "next_valleys": [{"band": "conduction", "at": "Γ", "from_the_edge_when_undoped_eV": 0.159, "change_eV": -0.031}, {"band": "conduction", "at": "0.94 of the way from Γ to M", "from_the_edge_when_undoped_eV": 0.352, "change_eV": 0.049}], "free_holes": {"with_the_dopant": {"fermi_level_below_the_valence_edge_eV": 0.238, "fermi_level_below_the_conduction_edge_eV": 2.097, "optical_mass_in_electron_masses": 0.524, "unscreened_plasma_energy_eV": 1.9}, "undoped_in_a_uniform_background": {"gap_change_eV": 0.029, "fermi_level_below_the_valence_edge_eV": 0.294, "optical_mass_in_electron_masses": 0.503, "unscreened_plasma_energy_eV": 1.94}, "undoped_with_rigid_bands": {"fermi_level_below_the_valence_edge_eV": 0.296, "optical_mass_in_electron_masses": 0.499, "optical_mass_by_axis": {"across c": 0.499, "along c": 0.499}, "unscreened_plasma_energy_eV": 1.94, "states_at_the_fermi_level_per_eV_cm3": 7.4e+21}}, "band_at_the_fermi_surface": {"slope_over_the_undoped_band's": 0.95, "at_each_pair_of_k_points": [0.91, 0.96, 0.98, 0.95], "with_only_the_seven_nearest_put_down_to_the_array": 0.93, "with_the_array's_own_slowing": 0.84, "weight_kept_percent": 66, "on_the_dopant_percent": 7.2, "mostly_in_its_shell": "p", "on_the_replaced_atom_when_undoped_percent": 1.0}, "scattering_potential_for_holes_eV_ang3": 120.0, "notes": ["The mass with the dopant is rough, and may change much with the cell, since the band keeps only 66% of its weight at the sampled k-points."]}, "LAK, a meta-GGA made for gaps and bonding": {"k_mesh": "6×6×6, shifted off Γ", "spin": "It was started with a moment, and lost it.", "outcome": "Each dopant gives 1 free hole to the host's valence band, or 1.4×10²¹ cm⁻³.", "undoped_gap_eV": 1.808, "gap_change_eV": -0.147, "conduction_edge": {"shift_eV": 0.068, "weight_kept_percent": 97, "on_the_dopant_percent": 0.5}, "valence_edge": {"shift_eV": 0.215, "weight_kept_percent": 85, "on_the_dopant_percent": 5.7, "split_between": [{"shift_eV": -0.693, "weight_percent": 11}, {"shift_eV": 0.215, "weight_percent": 85}]}, "next_valleys": [{"band": "conduction", "at": "Γ", "from_the_edge_when_undoped_eV": 0.142, "change_eV": -0.031}, {"band": "conduction", "at": "0.94 of the way from Γ to M", "from_the_edge_when_undoped_eV": 0.247, "change_eV": 0.056}], "free_holes": {"with_the_dopant": {"fermi_level_below_the_valence_edge_eV": 0.23, "fermi_level_below_the_conduction_edge_eV": 1.892, "optical_mass_in_electron_masses": 0.549, "unscreened_plasma_energy_eV": 1.85}, "undoped_in_a_uniform_background": {"gap_change_eV": 0.018, "fermi_level_below_the_valence_edge_eV": 0.284, "absorption_edge's_rise_eV": 0.333, "optical_mass_in_electron_masses": 0.526, "unscreened_plasma_energy_eV": 1.89}, "undoped_with_rigid_bands": {"fermi_level_below_the_valence_edge_eV": 0.285, "absorption_edge's_rise_eV": 0.323, "optical_mass_in_electron_masses": 0.522, "optical_mass_by_axis": {"across c": 0.521, "along c": 0.524}, "unscreened_plasma_energy_eV": 1.9, "states_at_the_fermi_level_per_eV_cm3": 7.7e+21}}, "band_at_the_fermi_surface": {"slope_over_the_undoped_band's": 0.95, "at_each_pair_of_k_points": [0.91, 0.96, 0.98, 0.94], "with_only_the_seven_nearest_put_down_to_the_array": 0.93, "with_the_array's_own_slowing": 0.83, "weight_kept_percent": 66, "on_the_dopant_percent": 7.5, "mostly_in_its_shell": "p", "on_the_replaced_atom_when_undoped_percent": 1.1}, "scattering_potential_for_holes_eV_ang3": 120.0, "notes": ["The mass with the dopant is rough, and may change much with the cell, since the band keeps only 66% of its weight at the sampled k-points.", "It's given no absorption edge with the dopant, since the conduction band wasn't followed at that transition's k-point."]}, "agreement": "The methods agree on the number of free carriers. At the undoped lattice the gap narrows in HSE06, r²SCAN, TASK and LAK. Against the rigid bands', the optical mass changes by no more than 8% in HSE06, r²SCAN, TASK and LAK."}, "run_times": ["PBEsol relaxation of a doped cell in VASP, 6 runs (64 atoms): 158 to 362 s each on 8 vCPUs (AMD EPYC).", "r²SCAN relaxation of a doped cell in VASP, 2 runs (64 atoms): 851 to 1,870 s each on 32 vCPUs (AMD EPYC).", "r²SCAN relaxation of a doped cell in VASP, 2 runs (32 atoms): 195 to 410 s each on 16 vCPUs (AMD EPYC).", "r²SCAN bands of the doped cell in VASP, 2 runs (32 atoms): 543 to 823 s each on 32 vCPUs (AMD EPYC, Intel Xeon).", "r²SCAN stress of the doped cell in VASP (32 atoms): 847 s on 32 vCPUs (AMD EPYC).", "r²SCAN stress of the undoped cell in VASP (32 atoms): 920 s on 16 vCPUs (AMD EPYC).", "r²SCAN bands of the undoped cell in VASP (32 atoms): 423 s on 32 vCPUs (AMD EPYC).", "r²SCAN bands of the undoped cell with carriers in a uniform background in VASP (32 atoms): 539 s on 32 vCPUs (Intel Xeon).", "TASK bands of the doped cell in VASP (32 atoms): 546 s on 32 vCPUs (AMD EPYC).", "TASK bands of the undoped cell in VASP (32 atoms): 413 s on 32 vCPUs (Intel Xeon).", "TASK bands of the undoped cell with carriers in a uniform background in VASP (32 atoms): 484 s on 32 vCPUs (AMD EPYC).", "LAK bands of the doped cell in VASP (32 atoms): 763 s on 32 vCPUs (AMD EPYC).", "LAK bands of the undoped cell in VASP (32 atoms): 290 s on 32 vCPUs (AMD EPYC).", "LAK bands of the undoped cell with carriers in a uniform background in VASP (32 atoms): 633 s on 32 vCPUs (Intel Xeon).", "HSE06 bands of the doped cell in VASP (32 atoms): 1,201 s on 32 vCPUs (Intel Xeon).", "HSE06 bands of the undoped cell in VASP (32 atoms): 1,103 s on 32 vCPUs (AMD EPYC).", "HSE06 bands of the undoped cell with carriers in a uniform background in VASP (32 atoms): 1,282 s on 32 vCPUs (AMD EPYC)."]}